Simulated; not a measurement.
{"formula": "Pt8In", "space_group": "I4/mmm", "property": "relaxed structure and formation energy", "method": {"name": "r²SCAN", "program": "our DFT code", "known_error": "On alloys and other crystals with few anions or none in our tests, it missed measured formation enthalpies by 0.05 eV per atom and volumes by 1.5% on average. Its competing phases and elements may have used any of our builds. Put on one zero, their energies agreed within 0.13 meV per atom in nine of ten, but about one magnetic run in fifty ended in another state."}, "notes": ["A learned potential took the relaxation's first steps, and DFT finished it. No distortion of lower symmetry was looked for, except any that an order of spins or orbitals brings, so the crystal may be unstable against one.", "The values with spin–orbit coupling rest on a further run, with no atom moved. All the others leave it out. In our tests on six compounds, our DFT code and VASP differed by 0.01 eV per atom on average in the coupling's effect on the formation energy.", "The hull is built from a list of measured and predicted phases of these elements, in the same method. Most of those were relaxed by a learned potential and then loosely by DFT, which in a few left the potential's cell as it was.", "In our tests the cohesive energies of 22 transition metals missed by 0.4 eV per atom on average, and a compound carries its elements' errors in proportion.", "The states at the Fermi level are averaged over about 0.1 eV.", "A label such as Pt1 counts that element's sites, in the structure's order.", "The formation energy is relative to fcc Pt and tetragonal In.", "Our list of phases has no other structure of this formula, so none was compared."], "values": {"formation_energy_eV_per_atom": -0.192, "energy_above_hull_meV_per_atom": 0, "cohesive_energy_eV_per_atom": 5.51, "band_gap_eV": 0.0, "states_at_fermi_level_per_eV_per_atom": 1.05, "unenhanced_sommerfeld_coefficient_mJ_per_K2_per_mol_of_atoms": 2.47, "density_g_per_cm3": 19.73, "volume_Å3_per_atom": 15.67, "magnetic_order": "none", "formation_energy_with_spin_orbit_eV_per_atom": -0.18, "band_gap_with_spin_orbit_eV": 0.0, "states_at_fermi_level_with_spin_orbit_per_eV_per_atom": 1.02, "dimensions_of_bonding": 3, "is_polar": false, "nearest_neighbours_Å": {"Pt–Pt": 2.8, "Pt–In": 2.81}, "neighbours": {"Pt1": "10 Pt (2 at 2.80, 6 at 2.81 and 2 at 2.82 Å) and 2 In at 2.81 Å [cuboctahedron]", "Pt2": "11 Pt at 2.81 Å and 1 In at 2.81 Å [cuboctahedron]", "In": "12 Pt at 2.81 Å [cuboctahedron]"}, "shortest_distances_of_other_pairs_Å": {"In–In": 3.97}, "lowest_mixture_of_other_formulas": [{"formula": "Pt", "share_of_atoms": 0.556}, {"formula": "Pt3In", "space_group": "Pm-3m", "share_of_atoms": 0.444, "formation_energy_eV_per_atom": -0.433, "structure_is_from": "the Materials Project"}], "energy_above_that_mixture_meV_per_atom": 0}, "structure": {"cell": {"a": 8.43, "c": 3.968}, "sites": [["Pt", "8h", 0.333, 0.333, 0], ["Pt", "8i", 0.3336, 0, 0], ["In", "2a", 0, 0, 0]], "relaxed_in": "r²SCAN", "before_relaxation": {"source": "a calculated one from the Alexandria database", "space_group": "I4/mmm", "cell": {"a": 8.506, "c": 3.996}, "sites": [["Pt", "8h", 0.3323, 0.3323, 0], ["Pt", "8i", 0.3338, 0, 0], ["In", "2a", 0, 0, 0]]}}, "notes_on_the_results": {"notes": ["The relaxed crystal is itself among the listed phases, one from Alexandria.", "No lower state came from starting with parallel or opposed spins."]}, "run_times": {"relaxation_and_ground_state": ["The learned potential PET-MAD, first guess at the structure, which DFT may not use (9 atoms): 32 s on 4 vCPUs (AMD EPYC).", "Our DFT code, r²SCAN single point, 8 runs (9 atoms): from 4 s (320 k-points, light settings) to 55 s (320 k-points, spin-polarised, light settings) on 4 vCPUs, summing to 2.4 min.", "Our DFT code, r²SCAN single point, 4 runs (spin-polarised, light settings): from 6 s (9 atoms, 320 k-points) to 25 s (18 atoms, 160 k-points) on 16 vCPUs, summing to 55 s.", "Our DFT code, r²SCAN relaxation (9 atoms, 320 k-points, 5 steps): 10 s on 16 vCPUs (Intel Xeon).", "Our DFT code, r²SCAN relaxation (9 atoms, 648 k-points, 4 steps): 28 s on 4 vCPUs (Intel Xeon 6975P-C).", "Our DFT code, r²SCAN single point with band energies (9 atoms, 320 k-points, bands at 150 k-points): 12 s on 4 vCPUs (AMD EPYC 9R45).", "Our DFT code, r²SCAN single point with density of states (9 atoms, 192 k-points, 1,536-point k-mesh for the density of states): 19 s on 4 vCPUs (Intel Xeon 6975P-C).", "Our DFT code, r²SCAN+SOC single point with density of states (9 atoms, 192 k-points, 1,536-point k-mesh for the density of states): 36 s on 16 vCPUs (Intel Xeon).", "Together these used 42 vCPU-minutes."]}}